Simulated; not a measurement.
{"formula": "CsLiAs", "space_group": "C2/m", "property": "effective masses", "method": {"name": "r²SCAN+rVV10 without spin–orbit coupling or phonons, as the bare bands' conductivity masses, averaged over each edge's carriers at 300 K", "program": "The DFT code and BoltzTraP2 26.3.1", "known_error": "In our tests against HSE06 with spin–orbit coupling, r²SCAN's mean masses were 8% off for the electrons of 12 semiconductors and 13% off for the holes of nine, which were mostly too light."}, "notes": ["A carrier's mass is the harmonic mean over directions.", "The distance to the next band is the least at one k-point, among the states within 0.1 eV of the edge.", "Coordinates of k are in the reciprocal axes of the conventional cell."], "caution": "The crystal's structure or ground state is in some doubt; see the notes after the results.", "structure": {"cell": {"a": 6.01, "b": 7.533, "c": 7.729, "beta": 98.67}, "sites": [["Cs", "4i", 0.2242, 0, 0.3469], ["Li", "4g", 0, 0.2067, 0], ["As", "4i", 0.324, 0, 0.8808]], "relaxed_in": "r²SCAN+rVV10", "starting_structure": "a calculated one from the Alexandria database"}, "values": {"electron_mass_mₑ": 0.38, "electron_masses_by_direction_mₑ": {"at 10° from [101]": 0.29, "at 4° from [10−1]": 0.41, "along b": 0.52}, "electron_density_of_states_mass_mₑ": 0.59, "effective_density_of_conduction_states_at_300_K_per_cm3": 1.1e+19, "conduction_bottom_at": "near k = (0.19, 0, 0.21)", "distance_to_the_next_conduction_band_eV": 0.59, "hole_mass_mₑ": 1.0, "hole_masses_by_direction_mₑ": {"at 7° from a": 0.42, "at 7° from the normal to the ab plane": 1.8, "along b": 18}, "hole_density_of_states_mass_mₑ": 4.0, "effective_density_of_valence_states_at_300_K_per_cm3": 2e+20, "valence_top_at": "near k = (0.53, 0.17, 0.13)", "distance_to_the_next_valence_band_eV": 0.37}, "ground_state": {"method": "r²SCAN+rVV10", "program": "dft", "energy_above_hull_meV_per_atom": 59, "magnetic_order": "none"}, "notes_on_the_results": {"notes": ["The remaining notes are on the crystal's structure and ground state.", "At its size, the gap in r²SCAN+rVV10 is typically 20 to 40% too narrow, by our tests, and can be under half the real one."]}, "run_times": {"this_property": ["r²SCAN+rVV10 single point with band energies, 2 runs (6 atoms, 120 k-points): 8 s (bands at 2 k-points) and 17 s (bands at 107 k-points) on 4 vCPUs (Intel Xeon).", "r²SCAN+rVV10 single point with band energies, 4 runs (6 atoms, 120 k-points): from 6 s (bands at 281 k-points) to 14 s (bands at 320 k-points) on 16 vCPUs (Intel Xeon), summing to 40 s.", "BoltzTraP2, band interpolation and Boltzmann transport (6 atoms, 3 bands, 603 irreducible k-points): 9 s on 4 vCPUs (AMD EPYC).", "Together these used 13 vCPU-minutes."]}}